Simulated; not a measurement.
{"formula": "Ba2As2O7", "space_group": "P-1", "property": "band gap under pressure", "method": {"name": "r²SCAN, from cells of slightly less and more volume with the shape and atoms relaxed, at 0 K", "program": "dft", "known_error": "In our tests of r²SCAN on nine mostly stiff crystals without moments, the gap's dE/d ln V was on average 1.0 eV from the measured one and its dE/dP 7 meV per GPa, though a soft crystal's error per GPa can be many times that."}, "notes": ["The remaining notes are on the crystal's structure and ground state.", "The gap in r²SCAN is typically 20 to 30% too narrow, by our tests."], "structure": {"cell": {"a": 7.419, "b": 7.428, "c": 13.404, "alpha": 86.84, "beta": 82.93, "gamma": 89.55}, "sites": [["Ba", "2i", 0.1249, 0.1494, 0.3615], ["Ba", "2i", 0.2667, 0.2637, 0.6524], ["Ba", "2i", 0.2848, 0.8294, 0.8606], ["Ba", "2i", 0.3334, 0.5864, 0.1565], ["As", "2i", 0.1936, 0.3408, 0.9135], ["As", "2i", 0.2014, 0.0743, 0.1075], ["As", "2i", 0.2012, 0.6826, 0.4105], ["As", "2i", 0.3995, 0.7323, 0.6044], ["O", "2i", 0.025, 0.0139, 0.1925], ["O", "2i", 0.0237, 0.8156, 0.4474], ["O", "2i", 0.0318, 0.4262, 0.8502], ["O", "2i", 0.0868, 0.2072, 0.019], ["O", "2i", 0.1324, 0.5069, 0.3535], ["O", "2i", 0.2553, 0.8939, 0.6461], ["O", "2i", 0.285, 0.5986, 0.5234], ["O", "2i", 0.3047, 0.9036, 0.0495], ["O", "2i", 0.319, 0.4993, 0.9573], ["O", "2i", 0.3343, 0.2017, 0.846], ["O", "2i", 0.3388, 0.21, 0.1601], ["O", "2i", 0.3619, 0.802, 0.3381], ["O", "2i", 0.4075, 0.1992, 0.4615], ["O", "2i", 0.422, 0.5827, 0.7006]], "relaxed_in": "r²SCAN", "starting_structure": "a calculated one from the Materials Project"}, "values": {"gap_slope_with_pressure_meV_per_GPa": 62.4, "gap_slope_with_log_volume_eV": -2.58, "least_direct_gap_slope_with_log_volume_eV": -2.72, "hydrostatic_bulk_modulus_GPa": 41.3}, "ground_state": {"method": "r²SCAN", "program": "dft", "energy_above_hull_meV_per_atom": 0, "band_gap_eV": 4.4, "magnetic_order": "none"}, "notes_on_the_results": {"notes": ["With 2% less and more volume (steps of 0.02 in ln V), and the shape and atoms relaxed, the pressure changes by +0.88 and −0.78 GPa, which is a bulk modulus of 41.3 GPa. Each 1% of volume changes a by 0.40%, b by 0.29% and c by 0.25%, and the angles too.", "The r²SCAN gap changes by +52 meV when squeezed and by −51 meV when stretched, so dE/d ln V is −2.58 eV and dE/dP is 62.4 meV per GPa.", "The least direct gap changes by +55 meV when squeezed and by −54 meV when stretched, so its dE/d ln V is −2.72 eV and its dE/dP is 65.9 meV per GPa."]}, "run_times": {"this_property": ["r²SCAN relaxation in a fixed cell, 9 runs (44 atoms, 60 k-points): from 73 s (4 steps) to 2.2 min (6 steps) on 16 vCPUs (AMD EPYC), summing to 16 min.", "r²SCAN single point with band energies, 3 runs (44 atoms, 18 k-points, bands at 38 k-points): 30 to 43 s each on 16 vCPUs (AMD EPYC), summing to 1.7 min.", "Together these used 4.6 vCPU-hours."]}}